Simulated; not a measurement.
{"material": "amorphous SiO₂/largely crystalline HfO₂ with an oxide layer of 75% Al and 25% Ce", "family": "dipole layers between amorphous silica and largely crystalline hafnia", "design": {"dopant": "Al", "codopant": "Ce", "share": 25}, "added_cations_1e14_per_cm2": {"Al": 5.44, "Ce": 1.81}, "method": "Learned potentials made this structure. NEP89 quenched the two films, and PET-MAD relaxed them, and then, with every mass set to 25 u, melted the middle of the stack at 5000 K, held it at 3200 K for 4.5 ps, cooled it to 1400 K in 9 ps and then to 100 K, and relaxed it. r²SCAN at 500 eV (PAW, Γ point, dipole correction) then relaxed it for up to 12 steps, towards 0.12 eV/Å. Atoms tagged 0 stayed where the potentials put them, and those tagged 2 moved as one body. The undoped stacks' and crystalline oxides' values were calculated beforehand in the DFT code, with the same PAW files. A threshold shift is the vacuum step of a blank, which is the same stack with a layer of HfO₂, less this stack's.", "check_against_measurements": "This method missed its check: for six elements, differences between mean shifts were 0.32 V off, where 0.25 was allowed and predicting no change gives 0.44. That supports a large change's direction, and not its size. The other quantities are unchecked. Measured with Al alone, in other stacks: +40 mV for each 10¹⁴/cm² (Suarez-Segovia et al., IEEE Electron Device Letters), and +0.12 V for 0.56 nm of its oxide (Zheng et al., IEEE Transactions on Electron Devices, 2022). No measured shift was compared for Ce.", "limits": "There is no silicon channel, gate metal or fixed charge, and the layer was put at the interface by hand. The potentials have no explicit long-range electrostatics. PET-MAD's energies favour large dipoles more than r²SCAN's do, so it probably exaggerates differences between layers. The slab's free faces can set its gap. The melt's height is fixed by an assumed volume for each oxide, which the added thickness mostly repeats.", "note": "This is one small glass. Its step scatters from glass to glass by 0.6 to 1.2 V, depending on the layer, so only the mean of many is a prediction. A state's shares are as the DFT code divides it among the atoms, and another division would give other shares.", "zero_of_the_shifts": "The blank only adds HfO₂ to HfO₂, which should shift nothing, yet its vacuum step lies 0.26 ± 0.05 V from that of the stack with no layer, for an unknown cause. So the zero of these shifts is unsure by about that much, and those from the blank were mostly more negative than the measured ones. This layer's mean shift is negative from the blank and positive from the stack with no layer, so the calculation doesn't show which way it moves a threshold.", "threshold_shift_of_all_cells_V": {"mean": -0.021, "standard_error": 0.073, "cells": 122, "mean_from_the_stack_with_no_layer": 0.248}, "r2SCAN": {"vacuum_step_hafnia_less_silica_eV": -0.463, "slab_gap_eV": 1.174, "highest_filled_state_shares": {"O": 0.94, "Si": 0.0, "Hf": 0.04, "Al": 0.0, "Ce": 0.02}, "lowest_empty_state_shares": {"O": 0.03, "Si": 0.0, "Hf": 0.0, "Al": 0.0, "Ce": 0.96}, "threshold_shift_V": -0.903, "largest_force_left_eV_per_angstrom": 0.082, "dopants": {"Al": {"effective_coordination_number": 4.28, "oxygen_bond_angstrom": 1.802, "share_of_its_oxygens_on_Si": 0.26, "share_of_its_oxygens_on_Hf": 0.83}, "Ce": {"effective_coordination_number": 4.52, "oxygen_bond_angstrom": 2.201, "share_of_its_oxygens_on_Si": 0.44, "share_of_its_oxygens_on_Hf": 0.56}}, "Si_O_Si_bridges": 42, "oxygens_on_one_Si": 12, "O_O_bonds": 0}, "structure_from_the_learned_potentials": {"cell_angstrom": [10.5, 10.5, 29.0], "elements": "O O O O O Si Si O Si Si Si Si O O O O O O Si O O O Si O Si Si O Si Si O O O O O O Si O O O O Si O O O O Si Si Si O O O Si Si Si O O O O O O O Si O O O Si O O Si Si O O Hf O O O Hf Hf O O O O Hf O O Hf O O Hf O Hf O O O Hf O O O O O Hf Hf O O O O O O O Hf O O O O O O O Hf Hf Hf Hf O O O O O Hf O O Hf Hf O O Hf Hf O O Hf Hf O Hf Hf O O O O O Al O Ce Ce O Al Al O O Al O Al O O Al O O O", "tags": "000111011101001011000011101100111010001100010100101011000010011110001111122112112121112111222211122221122222211211121122211122222212112112111221111111111111111111111", "positions_angstrom": [[0.65, 7.372, 8.806], [7.923, 1.244, 9.035], [8.606, 9.774, 6.022], [2.25, 5.971, 17.453], [1.171, 1.177, 17.948], [8.105, 6.55, 10.124], [7.054, 9.508, 6.465], [6.034, 8.612, 15.072], [7.863, 2.838, 9.415], [5.649, 7.078, 14.908], [3.577, 5.791, 7.397], [3.479, 0.89, 12.646], [9.646, 9.429, 8.33], [1.666, 3.479, 5.47], [8.863, 7.975, 10.297], [0.365, 2.667, 7.568], [10.304, 4.058, 12.443], [1.626, 5.037, 10.948], [6.63, 6.561, 7.2], [2.725, 1.775, 7.092], [2.504, 6.864, 6.798], [7.392, 6.573, 8.645], [4.984, 2.369, 10.489], [0.515, 1.686, 11.143], [5.625, 5.686, 12.04], [6.426, 0.661, 8.772], [5.375, 0.827, 10.007], [9.852, 2.542, 11.875], [10.016, 9.482, 6.762], [9.395, 3.806, 5.697], [8.858, 2.988, 10.66], [6.71, 1.559, 12.994], [2.604, 0.183, 11.443], [0.58, 0.2, 6.579], [8.615, 9.529, 13.224], [1.262, 1.297, 7.581], [8.175, 3.65, 8.01], [7.003, 2.709, 5.771], [5.857, 4.178, 12.557], [4.223, 5.691, 11.172], [0.353, 3.848, 6.422], [1.536, 0.612, 9.01], [5.041, 6.431, 7.489], [6.352, 3.181, 10.014], [3.737, 4.37, 6.651], [2.923, 5.924, 15.998], [5.783, 1.675, 6.08], [3.136, 2.977, 6.086], [9.346, 1.761, 13.137], [4.432, 2.27, 5.353], [4.402, 2.066, 11.982], [7.929, 3.869, 6.424], [3.121, 4.842, 10.289], [1.256, 0.371, 10.584], [6.676, 9.743, 8.038], [6.801, 7.912, 6.295], [5.627, 1.62, 7.715], [6.175, 0.134, 5.638], [5.35, 6.73, 13.289], [0.434, 5.36, 7.038], [0.163, 8.031, 6.345], [10.191, 8.524, 9.538], [0.474, 9.433, 10.631], [6.913, 6.225, 11.187], [4.385, 10.147, 13.184], [0.928, 6.899, 7.251], [2.892, 5.455, 8.828], [7.207, 5.324, 6.313], [6.131, 2.922, 13.595], [0.123, 5.415, 11.507], [3.742, 3.349, 10.002], [0.093, 6.531, 12.682], [8.522, 5.424, 19.458], [1.602, 0.14, 21.634], [10.347, 8.245, 23.644], [8.19, 9.386, 17.692], [1.685, 0.053, 16.284], [3.35, 1.556, 22.117], [8.324, 6.67, 17.828], [10.321, 1.31, 20.071], [6.851, 0.187, 23.589], [6.864, 4.108, 19.83], [10.348, 6.805, 22.12], [6.591, 5.976, 15.558], [5.39, 9.672, 17.697], [6.762, 7.983, 18.298], [5.098, 7.92, 21.83], [10.284, 9.237, 19.695], [1.521, 10.148, 19.455], [6.915, 1.308, 19.897], [5.099, 9.393, 23.219], [8.61, 5.391, 21.635], [3.349, 0.187, 23.59], [8.596, 7.917, 21.833], [0.223, 5.066, 14.501], [3.338, 9.288, 19.903], [6.89, 6.654, 19.998], [6.845, 8.246, 23.647], [5.099, 2.671, 21.827], [6.85, 5.436, 23.589], [5.099, 4.142, 23.218], [1.669, 5.491, 19.299], [1.792, 6.379, 14.902], [10.352, 5.436, 23.594], [3.349, 5.438, 23.592], [3.35, 8.247, 23.645], [8.61, 0.14, 21.635], [1.601, 5.39, 21.635], [10.351, 0.185, 23.592], [9.928, 8.46, 14.084], [9.329, 3.649, 18.89], [8.599, 2.668, 21.832], [3.367, 6.201, 20.022], [1.8, 9.274, 17.659], [6.803, 9.244, 19.867], [1.598, 7.918, 21.834], [7.272, 4.409, 17.348], [5.169, 5.328, 19.442], [3.348, 6.807, 22.119], [6.847, 6.807, 22.12], [1.599, 9.392, 23.22], [9.415, 5.565, 10.4], [7.646, 0.505, 15.336], [7.043, 3.561, 14.758], [5.104, 0.144, 21.634], [10.351, 2.995, 23.642], [8.6, 9.391, 23.219], [6.847, 2.997, 23.643], [1.602, 2.668, 21.83], [1.602, 4.141, 23.219], [8.644, 10.309, 19.551], [3.351, 2.996, 23.644], [8.976, 1.3, 17.876], [5.707, 3.878, 16.233], [6.848, 1.558, 22.119], [10.39, 6.223, 19.876], [3.359, 9.719, 15.526], [8.602, 4.142, 23.219], [4.922, 10.324, 19.579], [4.829, 2.577, 14.602], [7.443, 2.685, 18.495], [10.35, 1.555, 22.118], [5.1, 5.392, 21.633], [1.579, 3.511, 18.848], [9.208, 6.937, 15.07], [4.351, 3.854, 18.323], [9.584, 4.613, 15.965], [3.065, 2.564, 18.267], [3.491, 1.388, 19.578], [5.377, 0.155, 15.749], [3.186, 8.422, 13.76], [4.105, 7.009, 15.527], [0.063, 2.385, 18.686], [8.09, 0.66, 13.607], [6.051, 2.062, 17.123], [1.324, 9.075, 13.754], [8.805, 0.05, 16.555], [2.578, 1.492, 13.83], [8.298, 5.777, 16.248], [1.469, 3.658, 14.804], [3.738, 4.52, 15.695], [2.999, 2.828, 14.993], [3.099, 1.864, 16.552], [5.327, 6.632, 17.988], [10.238, 9.994, 15.662]]}, "structure_after_r2SCAN": {"cell_angstrom": [10.5, 10.5, 29.0], "elements": "O O O O O Si Si O Si Si Si Si O O O O O O Si O O O Si O Si Si O Si Si O O O O O O Si O O O O Si O O O O Si Si Si O O O Si Si Si O O O O O O O Si O O O Si O O Si Si O O Hf O O O Hf Hf O O O O Hf O O Hf O O Hf O Hf O O O Hf O O O O O Hf Hf O O O O O O O Hf O O O O O O O Hf Hf Hf Hf O O O O O Hf O O Hf Hf O O Hf Hf O O Hf Hf O Hf Hf O O O O O Al O Ce Ce O Al Al O O Al O Al O O Al O O O", "tags": "000111011101001011000011101100111010001100010100101011000010011110001111122112112121112111222211122221122222211211121122211122222212112112111221111111111111111111111", "positions_angstrom": [[0.65, 7.372, 8.806], [7.923, 1.244, 9.035], [8.606, 9.774, 6.022], [2.551, 5.702, 17.283], [1.484, 0.898, 17.707], [8.187, 6.482, 10.072], [7.054, 9.508, 6.465], [6.3, 8.411, 14.811], [7.853, 2.832, 9.407], [5.962, 6.858, 14.794], [3.577, 5.791, 7.397], [3.585, 0.696, 12.579], [9.646, 9.429, 8.33], [1.666, 3.479, 5.47], [8.889, 7.923, 10.29], [0.365, 2.667, 7.568], [10.355, 4.048, 12.373], [1.723, 4.931, 10.932], [6.63, 6.561, 7.2], [2.725, 1.775, 7.092], [2.504, 6.864, 6.798], [7.392, 6.573, 8.645], [4.973, 2.296, 10.464], [0.561, 1.736, 11.059], [5.772, 5.452, 11.955], [6.426, 0.661, 8.772], [5.363, 0.764, 9.988], [9.887, 2.534, 11.822], [10.016, 9.482, 6.762], [9.395, 3.806, 5.697], [8.834, 2.996, 10.664], [6.884, 1.298, 12.833], [2.616, 0.161, 11.383], [0.58, 0.2, 6.579], [8.923, 9.367, 13.058], [1.262, 1.297, 7.581], [8.175, 3.65, 8.01], [7.003, 2.709, 5.771], [6.015, 3.947, 12.453], [4.359, 5.513, 11.111], [0.353, 3.848, 6.422], [1.536, 0.612, 9.01], [5.041, 6.431, 7.489], [6.324, 3.133, 9.968], [3.737, 4.37, 6.651], [3.262, 5.71, 15.854], [5.783, 1.675, 6.08], [3.136, 2.977, 6.086], [9.474, 1.696, 13.078], [4.432, 2.27, 5.353], [4.422, 1.974, 11.965], [7.929, 3.869, 6.424], [3.188, 4.75, 10.24], [1.261, 0.372, 10.569], [6.676, 9.743, 8.038], [6.801, 7.912, 6.295], [5.627, 1.62, 7.715], [6.175, 0.134, 5.638], [5.527, 6.468, 13.215], [0.434, 5.36, 7.038], [0.163, 8.031, 6.345], [10.194, 8.524, 9.538], [0.456, 9.449, 10.628], [7.05, 6.034, 11.138], [4.544, 9.927, 12.911], [0.928, 6.899, 7.251], [2.892, 5.455, 8.828], [7.207, 5.324, 6.313], [6.356, 2.678, 13.459], [0.222, 5.373, 11.404], [3.73, 3.239, 9.935], [0.287, 6.52, 12.534], [8.948, 5.139, 19.29], [2.028, -0.171, 21.44], [10.772, 7.934, 23.45], [8.574, 9.11, 17.485], [2.003, -0.149, 16.037], [3.775, 1.246, 21.923], [8.737, 6.389, 17.657], [10.74, 1.016, 19.866], [7.277, -0.124, 23.395], [7.281, 3.823, 19.641], [10.773, 6.494, 21.926], [6.966, 5.787, 15.386], [5.806, 9.423, 17.495], [7.186, 7.694, 18.119], [5.524, 7.609, 21.636], [10.687, 8.95, 19.472], [1.906, 9.867, 19.216], [7.34, 1.019, 19.706], [5.525, 9.082, 23.025], [9.036, 5.08, 21.441], [3.774, -0.124, 23.396], [9.021, 7.606, 21.639], [0.552, 4.916, 14.339], [3.734, 9.001, 19.644], [7.308, 6.366, 19.805], [7.271, 7.935, 23.453], [5.524, 2.36, 21.633], [7.276, 5.125, 23.395], [5.525, 3.832, 23.024], [2.072, 5.191, 19.153], [2.175, 6.198, 14.723], [10.777, 5.125, 23.4], [3.775, 5.127, 23.398], [3.775, 7.936, 23.451], [9.036, -0.171, 21.441], [2.027, 5.079, 21.441], [10.777, -0.126, 23.398], [10.23, 8.264, 13.901], [9.732, 3.373, 18.687], [9.025, 2.358, 21.638], [3.784, 5.907, 19.823], [2.158, 9.033, 17.388], [7.206, 8.953, 19.68], [2.024, 7.607, 21.64], [7.65, 4.143, 17.14], [5.594, 5.072, 19.273], [3.773, 6.497, 21.925], [7.272, 6.496, 21.926], [2.025, 9.082, 23.026], [9.531, 5.526, 10.288], [7.939, 0.271, 15.186], [7.313, 3.322, 14.576], [5.529, -0.167, 21.44], [10.777, 2.685, 23.448], [9.025, 9.08, 23.025], [7.273, 2.686, 23.449], [2.027, 2.357, 21.636], [2.027, 3.831, 23.025], [9.046, 10.027, 19.36], [3.777, 2.685, 23.45], [9.334, 1.033, 17.69], [6.037, 3.65, 16.107], [7.274, 1.248, 21.925], [10.805, 5.935, 19.7], [3.742, 9.497, 15.367], [9.028, 3.831, 23.025], [5.323, 10.028, 19.403], [5.094, 2.32, 14.485], [7.829, 2.41, 18.312], [10.776, 1.244, 21.924], [5.526, 5.082, 21.439], [1.992, 3.212, 18.692], [9.569, 6.732, 14.938], [4.766, 3.608, 18.137], [9.942, 4.364, 15.766], [3.495, 2.325, 18.126], [3.912, 1.108, 19.38], [5.713, -0.032, 15.627], [3.534, 8.174, 13.684], [4.453, 6.81, 15.482], [0.46, 2.114, 18.505], [8.32, 0.461, 13.454], [6.4, 1.811, 16.956], [1.662, 8.85, 13.654], [9.139, -0.185, 16.372], [2.789, 1.168, 13.9], [8.66, 5.526, 16.081], [1.832, 3.516, 14.541], [4.076, 4.314, 15.541], [3.3, 2.631, 14.896], [3.462, 1.663, 16.432], [5.741, 6.359, 17.797], [10.554, 9.801, 15.458]]}, "run_times": ["melt and quench of 2 cells with the learned potential PET-MAD, 64 runs (165 atoms): 2,062 to 5,563 s each on 4 vCPUs (AMD EPYC, Intel Xeon).", "r²SCAN relaxation, 128 runs (165 atoms): 349 to 7,947 s each on 16 vCPUs (AMD EPYC, Intel Xeon).", "HSE06 single point, 4 runs (165 atoms): 695 to 924 s each on 16 vCPUs (AMD EPYC)."]}